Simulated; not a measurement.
{"formula": "NaBa4Sb3O12", "space_group": "Im-3m", "property": "point defect", "of": {"defect": "F on O's site", "site": ["O", "12e", 0.2724, 0, 0]}, "method": {"name": "r²SCAN supercell at one k-point, searched from several starting structures in PBEsol, corrected for its size, and set against HSE06's band edges", "program": "VASP 6.6.1, with our DFT code for the band edges and the permittivity, and pydefect 0.10.1 for the correction"}, "notes": ["The remaining notes are on the crystal's structure and ground state.", "The gap in r²SCAN is typically 20 to 30% too narrow, by our tests."], "caution": "Some of these results are doubtful; see the notes after them.", "values": {"host_band_gap_eV": 3.58, "stable_charges": null, "transition_levels": [{"charges": "+1/0", "above_valence_band_eV": null, "below_conduction_band_eV": null}, {"charges": "0/-1", "above_valence_band_eV": null, "below_conduction_band_eV": null}], "formation_energy_with_fermi_level_at_valence_band_top_eV": {"+1": -2.06, "0": null, "-1": 4.42}, "formation_energy_with_fermi_level_in_mid_gap_eV": -0.27, "growth_for_these_energies": {"favours_the_defect": "most", "chemical_potentials_from_elements_at_0_K_eV": {"F": -4.18, "O": -2.39}, "in_equilibrium_with": ["solid BaSb₂O₆ from the Materials Project", "solid BaF₂ from the Materials Project", "solid NaF from the Materials Project", "solid Ba₂Sb₂O₅ from the Materials Project"]}, "unpaired_electrons": {"+1": 0, "0": 1, "-1": 0}}, "structure": {"cell": {"a": 8.3}, "sites": [["Na", "2a", 0, 0, 0], ["Ba", "8c", 0.25, 0.25, 0.25], ["Sb", "6b", 0, 0.5, 0.5], ["O", "12d", 0.25, 0, 0.5], ["O", "12e", 0.2724, 0, 0]], "relaxed_in": "r²SCAN", "starting_structure": "a measured one from the Crystallography Open Database"}, "ground_state": {"method": "r²SCAN", "program": "our DFT code", "energy_above_hull_meV_per_atom": 0, "magnetic_order": "none"}, "notes_on_the_results": {"notes": ["Charges from +1 to −1 were calculated, in a supercell of 80 atoms whose images lie 11.7 Å apart. There, at one mean-value k-point, away from Γ, VASP relaxed ten defect structures with PBEsol, and then, with r²SCAN, the best at each charge that the defect held. A relaxation stops, often at its first step in the second functional, once it is predicted to gain under 4 meV more in the first or 8 meV in the second, and that gain is counted. One that runs out of steps may have up to 50 meV left. The size correction (after Kumagai and Oba) uses a static permittivity of 23. Of two sites it is on the one that is lowest at a charge of +1, by 0.34 eV in PBEsol. Its other charges were started only there, and on another site its levels may differ.", "Aligned by the mean electrostatic potential, HSE06's valence-band top lies 0.83 eV below r²SCAN's, and its conduction-band bottom 0.29 eV above r²SCAN's, whose gap is 2.46 eV with the supercell's settings. These values leave out spin–orbit coupling, which hardly changes the ground state's gap. Unless it is said below, a deep level stays put while those edges move, so its depth changes by that edge's shift.", "The charges' crossing (+1/−1) lies 3.24 eV above the valence-band top.", "At a charge of +1, it has 1 Sb at 2.02 Å and 1 Na at 2.26 Å, where O had 1 Sb at 1.89 Å and 1 Na at 2.26 Å. At a charge of −1, it has 1 Na at 2.05 Å, 1 Sb at 2.37 Å and 3 Ba at 2.88 to 2.98 Å, where O had 1 Sb at 1.89 Å, 1 Na at 2.26 Å and 3 Ba at 2.94 Å, and lies 0.4 Å off the site. At a charge of 0 the defect has the localised electron. 30% of its orbital is on one Sb, with 9% on one F and 33% in all on five O nearby. The Sb's 5 bonds to O, of 1.88 to 2.02 Å, lengthen by between 0.02 and 0.10 Å, and its bond to F, of 2.02 Å, lengthens by 0.19 Å.", "The following capture's numbers are only for information, and aren't settled, since the energy of one of its two charges isn't. At a charge of 0 the defect can capture a hole from the valence-band top, which frees 3.07 eV. The atoms then move, by 1.6 amu^½ Å in mass-weighted distance, and give 1.21 eV to phonons, so the emission peaks at 1.86 eV. Of that relaxation, 0.37 eV is the correction for the cell's size, mostly for the ions' polarisation beyond it. The motion and its forces are only those within the cell. By the forces that set off that motion, the phonons' mean energy is 67 meV, and so the Huang–Rhys factor is 18. That makes the band 0.67 eV wide at half its height in the cold, and 0.72 eV at 300 K. The two states' parabolas cross 0.72 eV up, which is the classical barrier to capture without light. Any error in HSE06's gap passes into these energies.", "At a charge of 0 the electron is loosely trapped. In our tests such ones came out up to 1.1 eV deeper than in HSE06, so that charge's energy and levels aren't settled.", "These numbers aren't settled, and are only for information. The charges that came out stable are +1, 0 and −1. With the Fermi level at the valence-band top, the formation energy came out at 1.01 eV at a charge of 0. A localised carrier's energy is from an orbital of the distorted cell without it, and moves with its band edge from r²SCAN to HSE06. Counted from the valence-band top, the runs put the level (+1/0) at 3.08 eV and the level (0/−1) at 3.41 eV.", "F₂ and O₂ are taken as no richer than at 1000 K and 1 bar, and all else is at 0 K. With the Fermi level less than 2.06 eV above the valence-band top its energy is below zero, so it would form until it had pushed the Fermi level back.", "Only the nearest neighbours are listed, so longer bonds may be left out. HSE06 often makes so wide a gap too narrow, by a few tenths of an eV or, in the widest, by over 2 eV, so levels may lie further from one edge or both than is given, and one just inside the true gap may be missed. The edges' error also passes into the formation energies of charged states, and of those with a shallow or localised carrier."], "on_the_method": {"known_error": "Twenty donors' levels were 0.15 eV from measured ones on average, but the seven deeper than 0.1 eV were 0.4 off and the worst 1.4; formation energies were 0.5 eV off for Schottky and Frenkel pairs, nearly all in halides, and a like calculation of neutral oxygen vacancies was 0.8 eV off."}}, "run_times": {"this_property": ["Our DFT code, r²SCAN single point (20 atoms, 32 k-points): 13 s on 4 vCPUs (Intel Xeon).", "Our DFT code, HSE06 single point (20 atoms, 32 k-points): 36 s on 16 vCPUs (Intel Xeon).", "Our DFT code, r²SCAN single point with band energies (20 atoms, 4×4×4 k-mesh, bands at 4 k-points): 13 s on 4 vCPUs (Intel Xeon).", "Our DFT code, r²SCAN DFPT Γ-point phonons, permittivity and Born charges with their ground state (20 atoms, 4×4×4 k-mesh, further k-points of its own for the field's response): 60 s on 16 vCPUs (Intel Xeon).", "pydefect, finite-size charge corrections, 12 runs: 1 to 4 s each on 4 vCPUs, summing to 26 s.", "Its runs, timed or not, include those on the perfect crystal, and any on an element, but not those behind its hull of competing phases."]}}